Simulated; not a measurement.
{"material": "amorphous Hf₅₆Ta₃₉Si₅ oxide", "family": "amorphous high-κ oxides", "design": {"base": "Hf", "second": "Si", "second_percent": 5, "third": "Ta", "third_percent": 39, "fourth": null, "fourth_percent": 0, "nitrogen": 0}, "nominal_atomic_percent": {"Hf": 17.53, "O": 68.7, "Si": 1.56, "Ta": 12.21}, "method": "One cell of this glass, which learned potentials quenched from the melt and DFT then relaxed. One cell's values scatter about the glass's. Springs kept the hot anions from pairing. So fast a quench leaves more disorder than a real glass has, and the composition may really crystallise or unmix. VASP then calculated the cells in r²SCAN+rVV10 at one k-point, without spin. A cell counts as relaxed if no force is over 0.15 eV/Å. A learned potential proposes how the ions follow a strain or a field, and directions in which it slides are pinned. That can leave one cell's modulus a fifth too high. The moduli are Voigt's averages, an upper bound. Neighbours are counted within 1.32 times the cation's usual distance to its three nearest anions, and their means are over the cations. The mean bond length averages each kind of bond's median. The formation energy is from the elements' crystals and molecules, whose runs had their own cutoff and k-meshes, with no correction. The electrons' responses are plain r²SCAN's. The spectrum is of independent electrons on a finer mesh, with the empty bands raised by HSE06's shift. Tauc's line is fitted where α is 30,000 to 200,000 per cm, and no gap is given where it ends well below the cells' lowest transitions. The index is at 633 nm, from ε∞ in a finite field, with that spectrum's dispersion.", "check_against_measurements": {"summary": "Against measurements on dense films and bulk glasses of oxides and oxynitrides, this method's mean error, and its root-mean-square error in a change, were: density 1% low and 5% (45 cases); Young's modulus 18% low and 21% (29 cases); index 1% high and 3% (34 cases); dielectric constant κ 3% low and 37% (76 cases); Tauc gap 13% low and 23% (31 cases, and 1 with no value). Over amorphous materials of all sorts, they were 1% high and 2% for 50 bond lengths, and 1% high and 13% for 53 coordination numbers. No formation energy or thermal conductivity was compared.", "properties": {"density": {"bar": "met", "least_change_taken_as_resolved": "12%"}, "Young's modulus": {"bar": "missed, with an error in a change of 21% (23% among films), against a bar of 11% and 64% for predicting no change", "least_change_taken_as_resolved": "26%"}, "refractive index": {"bar": "missed, with an error in a change of 4.1% among films, against a bar of 3.5% and 19% for predicting no change", "least_change_taken_as_resolved": "7%"}, "dielectric constant κ": {"bar": "missed, with an error in a change of 37% (45% among films), against a bar of 15% and 90% for predicting no change", "least_change_taken_as_resolved": "57%"}, "Tauc gap": {"bar": "missed, with an error in a change of 23%, against a bar of 9% and 39% for predicting no change", "least_change_taken_as_resolved": "26%"}, "mean bond length": {"bar": "missed, with an error in a change of 2.7% among films, against a bar of 2% and 22% for predicting no change", "least_change_taken_as_resolved": "4%"}, "mean coordination number": {"bar": "missed, with an error in a change of 13% (15% among films), against a bar of 10% and 69% for predicting no change", "least_change_taken_as_resolved": "17%"}}}, "atoms_in_the_cell": {"Hf": 18, "O": 68, "Si": 1, "Ta": 12}, "density_g_per_cm3": 8.594, "youngs_modulus_gpa": 125.58, "mean_coordination": 6.161, "mean_bond_length_angstrom": 2.057, "formation_energy_ev_per_atom": -3.41, "static_dielectric_constant": 18.972, "refractive_index": 2.093, "tauc_gap_ev": 4.701, "bulk_modulus_gpa": 122.968, "shear_modulus_gpa": 47.218, "electronic_dielectric_constant": 4.232, "hse06_gap_between_levels_at_gamma_ev": 4.768, "failures": [], "structure_from_the_learned_potential": {"cubic_cell_side_angstrom": 10.839, "positions_angstrom": {"Hf": [[10.422, 6.417, 0.788], [7.375, 1.216, 9.925], [7.553, 10.499, 4.473], [4.927, 8.671, 5.531], [7.409, 5.047, 0.565], [7.095, 4.46, 7.868], [1.925, 7.071, 6.156], [3.721, 1.722, 10.14], [1.165, 3.157, 6.354], [0.087, 0.36, 5.203], [1.284, 3.57, 0.153], [9.176, 4.056, 4.739], [7.044, 8.639, 0.352], [2.505, 10.504, 7.827], [8.351, 1.684, 6.98], [8.718, 1.998, 2.036], [10.004, 9.653, 2.07], [5.148, 6.748, 8.962]], "O": [[3.348, 7.047, 2.735], [1.436, 1.761, 9.808], [7.778, 2.788, 8.71], [5.616, 1.842, 10.341], [5.859, 7.213, 4.082], [4.518, 7.913, 10.515], [7.006, 0.382, 7.918], [8.98, 0.055, 5.853], [9.384, 0.374, 3.346], [0.288, 7.882, 2.031], [8.671, 5.665, 7.789], [8.264, 8.706, 3.439], [3.934, 6.469, 5.504], [4.151, 1.21, 4.429], [7.613, 3.091, 0.77], [6.562, 1.271, 5.634], [10.058, 2.28, 5.92], [3.273, 10.399, 9.789], [3.874, 0.641, 1.247], [7.033, 7.733, 9.359], [8.89, 9.016, 7.985], [6.584, 10.095, 9.863], [0.684, 10.159, 8.968], [0.148, 3.982, 7.963], [6.911, 9.197, 6.036], [5.807, 5.813, 7.125], [7.933, 3.561, 6.24], [3.271, 2.958, 6.174], [5.251, 8.357, 7.646], [5.395, 3.243, 7.279], [1.374, 0.993, 6.752], [2.941, 8.696, 4.858], [10.564, 7.481, 9.616], [5.289, 4.227, 4.779], [8.796, 5.859, 2.018], [0.3, 4.449, 4.95], [6.977, 0.748, 2.765], [2.183, 5.066, 6.506], [7.612, 3.218, 3.555], [2.908, 4.571, 3.59], [5.571, 9.675, 1.473], [10.03, 3.144, 3.071], [0.188, 6.826, 7.242], [8.943, 8.469, 0.802], [1.028, 7.03, 4.397], [0.7, 9.884, 3.631], [8.666, 0.466, 0.572], [0.313, 10.52, 0.769], [6.275, 5.197, 9.747], [4.191, 10.445, 6.481], [3.715, 5.476, 8.405], [3.181, 3.548, 10.512], [5.903, 5.005, 2.548], [0.736, 5.341, 10.192], [9.06, 5.403, 10.342], [1.26, 2.079, 4.434], [0.306, 9.447, 6.322], [3.779, 1.35, 8.106], [5.226, 2.552, 2.597], [2.29, 8.453, 7.64], [8.333, 5.896, 4.567], [0.672, 4.941, 1.786], [10.285, 2.445, 0.424], [5.515, 9.956, 4.053], [6.686, 6.966, 1.387], [9.399, 0.95, 8.807], [2.573, 9.138, 1.646], [1.806, 2.573, 1.843]], "Si": [[6.049, 3.618, 3.464]], "Ta": [[3.913, 9.507, 0.493], [5.041, 0.656, 2.803], [10.657, 0.853, 10.224], [1.206, 3.604, 3.232], [7.588, 6.953, 3.232], [10.744, 8.697, 8.051], [4.329, 5.805, 3.634], [10.323, 5.61, 8.636], [1.822, 8.326, 3.307], [7.001, 9.283, 8.029], [4.685, 1.524, 6.27], [4.141, 4.709, 6.734]]}}, "structure_relaxed_by_dft": {"cubic_cell_side_angstrom": 10.789, "positions_angstrom": {"Hf": [[10.342, 6.409, 0.783], [7.38, 1.266, 9.937], [7.529, 10.449, 4.468], [4.907, 8.62, 5.515], [7.349, 4.984, 0.581], [7.059, 4.459, 7.833], [1.9, 7.045, 6.115], [3.685, 1.732, 10.098], [1.161, 3.128, 6.338], [0.087, 0.364, 5.159], [1.258, 3.572, 0.142], [9.149, 4.036, 4.734], [7.022, 8.596, 0.359], [2.493, 10.439, 7.775], [8.284, 1.681, 6.95], [8.701, 1.982, 2.057], [9.949, 9.633, 2.037], [5.097, 6.724, 8.927]], "O": [[3.297, 6.999, 2.691], [1.434, 1.766, 9.749], [7.78, 2.801, 8.671], [5.582, 1.868, 10.196], [5.824, 7.187, 4.039], [4.506, 7.874, 10.495], [6.882, 0.421, 7.875], [8.953, 0.046, 5.85], [9.364, 0.399, 3.36], [0.298, 7.857, 1.998], [8.626, 5.668, 7.726], [8.231, 8.686, 3.399], [3.903, 6.431, 5.455], [4.158, 1.218, 4.415], [7.573, 2.999, 0.729], [6.565, 1.277, 5.579], [9.993, 2.287, 5.89], [3.256, 10.349, 9.721], [3.875, 0.661, 1.208], [6.98, 7.713, 9.314], [8.839, 8.998, 7.921], [6.642, 10.084, 9.851], [0.668, 10.121, 8.906], [0.153, 3.933, 7.972], [6.88, 9.146, 6.004], [5.77, 5.822, 7.085], [7.869, 3.555, 6.206], [3.256, 2.937, 6.144], [5.194, 8.353, 7.63], [5.385, 3.228, 7.249], [1.353, 0.995, 6.728], [2.916, 8.646, 4.841], [10.472, 7.459, 9.566], [5.271, 4.218, 4.763], [8.741, 5.787, 2.01], [0.321, 4.425, 4.934], [6.964, 0.743, 2.754], [2.167, 5.042, 6.487], [7.594, 3.204, 3.537], [2.912, 4.523, 3.56], [5.558, 9.648, 1.472], [9.993, 3.147, 3.053], [0.182, 6.786, 7.211], [8.922, 8.352, 0.801], [0.962, 7.001, 4.38], [0.68, 9.848, 3.596], [8.676, 0.385, 0.645], [0.374, 10.435, 0.749], [6.246, 5.183, 9.709], [4.169, 10.39, 6.431], [3.703, 5.404, 8.395], [3.163, 3.566, 10.497], [5.895, 4.961, 2.517], [0.738, 5.365, 10.159], [9.002, 5.348, 10.291], [1.244, 2.052, 4.415], [0.365, 9.381, 6.272], [3.742, 1.343, 8.06], [5.21, 2.536, 2.565], [2.304, 8.38, 7.626], [8.31, 5.886, 4.562], [0.666, 4.922, 1.787], [10.217, 2.427, 0.417], [5.494, 9.9, 4.039], [6.656, 6.913, 1.369], [9.296, 0.898, 8.81], [2.566, 9.141, 1.672], [1.777, 2.527, 1.813]], "Si": [[6.024, 3.585, 3.458]], "Ta": [[3.889, 9.483, 0.492], [5.034, 0.64, 2.788], [10.624, 0.824, 10.18], [1.209, 3.584, 3.204], [7.562, 6.92, 3.216], [10.678, 8.649, 8.0], [4.316, 5.784, 3.589], [10.262, 5.576, 8.607], [1.796, 8.28, 3.286], [6.949, 9.268, 8.001], [4.679, 1.515, 6.26], [4.118, 4.688, 6.694]]}}, "run_times": ["melt and quench on the learned potential PET-MAD-S 1.6 (with VASP's single points, to correct its pressure), 6 runs (99 atoms): 5,864 to 8,347 s each on 4 vCPUs (AMD EPYC).", "r²SCAN+rVV10 relaxation in VASP, 6 runs (99 atoms): 377 to 1,571 s each on 16 vCPUs (AMD EPYC, Intel Xeon).", "r²SCAN response to a field in VASP, 4 runs (99 atoms): 1,321 to 2,282 s each on 16 vCPUs (AMD EPYC, Intel Xeon).", "r²SCAN+rVV10 force constants in VASP, 4 runs (99 atoms): 435 to 978 s each on 16 vCPUs (AMD EPYC, Intel Xeon).", "r²SCAN+rVV10 elastic constants in VASP, 6 runs (99 atoms): 619 to 1,515 s each on 16 vCPUs (AMD EPYC, Intel Xeon).", "HSE06 levels in VASP, 4 runs (99 atoms): 188 to 252 s each on 16 vCPUs (AMD EPYC, Intel Xeon).", "r²SCAN optical spectrum in VASP, 4 runs (99 atoms): 729 to 1,158 s each on 16 vCPUs (AMD EPYC)."]}